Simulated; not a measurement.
{"formula": "K2AgNbS4", "space_group": "Fddd", "property": "spin–orbit splittings at the band edges", "method": {"name": "r²SCAN with spin–orbit coupling", "program": "dft", "known_error": "In our tests on 11 semiconductors with no atom heavier than tellurium, r²SCAN's split-off energies were typically 5% under the measured ones (in Carrier and Wei, arXiv:cond-mat/0403409), while its gaps are usually too narrow, and its spin splittings have had only one test against measurement (Sakano et al., arXiv:1205.3005)."}, "notes": ["The bands, and so the gap, were made self-consistent with spin–orbit coupling, with no atom moved.", "The crystal has an inversion, which with time reversal keeps every level twofold, so no band's spins are split.", "Coordinates of k are in the reciprocal axes of the conventional cell.", "The remaining notes are on the crystal's structure and ground state.", "A crystal with this formula and space group has been made, but this one began from another, predicted structure, and needn't have the same arrangement of atoms.", "r²SCAN+rVV10 puts Cu's and Ag's filled d levels too high, so such a compound's gap is typically 0.6 to 1.1 eV too narrow, and can close."], "structure": {"origin_choice": 2, "cell": {"a": 5.804, "b": 13.043, "c": 23.17}, "sites": [["K", "16g", 0.125, 0.125, 0.3035], ["Ag", "8a", 0.125, 0.125, 0.125], ["Nb", "8b", 0.125, 0.125, 0.625], ["S", "32h", 0.0962, 0.2694, 0.8181]], "relaxed_in": "r²SCAN+rVV10", "starting_structure": "a calculated one from the Alexandria database"}, "values": {"r²SCAN_gap_without_the_coupling_eV": 1.91, "r²SCAN_gap_with_the_coupling_eV": 1.91, "valence_top_at": "near k = (0.55, 0.01, 0.01)", "conduction_bottom_at": "Γ", "valence_spin_splitting_meV": 0, "valence_spin_splitting_coefficient_α_eV_Å": 0, "conduction_spin_splitting_meV": 0, "conduction_spin_splitting_coefficient_α_eV_Å": 0}, "ground_state": {"method": "r²SCAN+rVV10", "program": "dft", "energy_above_hull_meV_per_atom": 37, "magnetic_order": "none"}, "notes_on_the_results": {"notes": ["Without the coupling, neither edge is a threefold level that lies clear of the other bands, so no split-off energy is given.", "The remaining notes are on the crystal's structure and ground state.", "The crystal lies 37 meV per atom above another structure of this formula, one from the Materials Project in space group Fddd too but with its atoms arranged differently."]}, "run_times": {"this_property": ["r²SCAN single point, 2 runs (16 atoms): 9 s (20 k-points) and 29 s (120 k-points) on 4 vCPUs (Intel Xeon).", "r²SCAN single point with band energies (16 atoms, 20 k-points, bands at 42 k-points): 12 s on 16 vCPUs (Intel Xeon).", "r²SCAN single point with band energies, 2 runs (16 atoms, 20 k-points): 26 s (bands at 15 k-points) and 29 s (bands at 23 k-points) on 4 vCPUs (Intel Xeon).", "r²SCAN+SOC single point with band energies (16 atoms, 20 k-points, with a search for the band edges over many further k-points): 64 s on 16 vCPUs (Intel Xeon).", "Together these used 26 vCPU-minutes."]}}